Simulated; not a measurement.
{"material": "YSc₀.₂₅Lu₀.₇₅O₃/CaSn₀.₇₅Ti₀.₂₅O₃ on NdScO₃(001)", "family": "junctions of perovskite oxides", "design": {"substrate": "NdScO3", "face": "001", "first": "YSc0.25Lu0.75O3", "second": "CaSn0.75Ti0.25O3"}, "junction": "YSc₀.₂₅Lu₀.₇₅O₃/CaSn₀.₇₅Ti₀.₂₅O₃ on NdScO₃(001)", "structure": "perovskite", "substrate": "NdScO₃", "face": "(001)", "method": {"program": "dft", "version": "0.2.0 for most permittivities and relaxations of superlattices", "settings": "PAW at 520 eV. Each layer is relaxed in r²SCAN as a strained bulk crystal. Its band edges are those of a dielectric-dependent hybrid, which is PBE0 with its share of exact exchange set once to the inverse of the layer's electronic permittivity in r²SCAN. r²SCAN adds the shifts from a finer k-mesh and from spin–orbit coupling. The potentials at the atoms of an r²SCAN superlattice line up the two layers, whose middles are held while the interfaces relax, and the barriers are the mean of its two interfaces'."}, "check_against_measurements": {"summary": "The barrier for holes was compared with five measured junctions (Schafranek et al., 2011; Treske et al., 2015; Baniecki et al., 2017; Kim et al., 2019; Hoffmann et al., 2026), which are too few for a verdict. Two of the five are photoemission values that their authors think 0.3 and 0.4 eV too small, and two more junctions were left out since laboratories disagree. Its mean error was 0.58 eV in a value, more than the measured values' mean size of 0.34 eV, and 0.43 eV in a change between two junctions, which beats predicting no change (0.73 eV) only through one of the five. Two barriers calculated as 1.1 eV were measured as 0.16 and 0.30 eV, and one calculated as −0.54 eV as 0.15 eV. HSE06, which hadn't been chosen beforehand, did better on the same five, with 0.37 eV in a value and 0.16 eV in a change. The barrier for electrons did worse than predicting no change, with a mean error of 1.2 eV on six junctions, whose values were derived from valence offsets and gaps, or from tunnelling fits that their authors call underestimates (Kim et al., 2017 and 2019; Cho et al., 2021). Alloys and the gaps are unchecked.", "properties": {"barrier for holes": {"bar": "missed, with too few cases, an error in a change of 0.43 eV, against a bar of 0.35 and 0.73 for predicting no change, and an error in a value of 0.58 eV, against a bar of 0.17", "least_change_taken_as_resolved": "0.75 eV"}}, "failed": {"barrier for electrons": "an error in a change of 0.83 eV, against a bar of 0.13 and 0.27 for predicting no change"}}, "warnings": "An alloy is one small ordered cell, the interfaces are undoped, and the atoms don't vibrate. Whether a layer could be grown, or would relax its strain, separate or take another structure, is untested. Each bulk layer keeps a centre of inversion, so a ferroelectric is calculated unpolarised. The superlattice's free planes can polarise. In five junctions with a titanate, barring their moves in the plane changed the r²SCAN line-up by up to 0.05 eV. Relaxed in the DFT code's r²SCAN, eleven alloys' lattice constants lay from 0.1% below to 0.8% above the interpolated ones, so an alloy's strains can be out by that much. Two B cations in equal amounts are in rock-salt order, whose gap may be far from a random alloy's. The layers share an AO plane at one interface and a BO₂ plane at the other, and the barriers are the mean of the two. Those planes leave no charge even where the cations' valences differ, so any electron gas is left out.", "definitions": "The barrier for electrons is the second layer's conduction edge less the first's, and that for holes is the first's valence edge less the second's. Of the four methods, the last is the result, and the only one that the check against measurements speaks of. The substrate only sets the lattice in the plane. Strain is positive under tension, against a lattice that in an alloy is interpolated linearly between calculated ones.", "barriers_from_the_first_layer_into_the_second_eV": {"r²SCAN": {"electrons": -2.075, "holes": 1.018}, "HSE06": {"electrons": -2.156, "holes": 0.756}, "dielectric-dependent hybrid": {"electrons": -2.177, "holes": 0.733}, "that hybrid with spin–orbit coupling": {"electrons": -2.176, "holes": 0.93}}, "calculated_alignment": "staggered (type II)", "layers": [{"material": "YSc₀.₂₅Lu₀.₇₅O₃", "is_an_ordered_model_of_an_alloy": true, "strains_along_the_cell_vectors_in_the_plane_percent": [-0.46, -0.46], "principal_strains_in_the_plane_percent": [-0.46, -0.46], "strain_along_the_growth_percent": 1.29, "mean_bonds_A": {"Sc–O": 2.125, "Lu–O": 2.2}, "warning": "The spin–orbit shift of a valence edge with Lu 4f in it is r²SCAN's, and is too large. In LaLuO₃ the DFT code gives 0.21 eV in r²SCAN, and 0.04 eV in the hybrid itself.", "mean_B_O_B_angles_degrees": {"in the plane": 137.7, "across the plane": 132.4}, "electronic_permittivity_r2scan": 4.19, "share_of_exact_exchange": 0.239, "orbitals_of_the_edges_r2scan": {"valence": {"O 2p": 0.681, "Lu 5p": 0.008, "Lu 4f": 0.293, "Y 4d": 0.016}, "conduction": {"O 2p": 0.086, "Sc 3d": 0.513, "Lu 5d": 0.127, "Y 5s": 0.006, "Y 4d": 0.264}}, "gap_eV": {"r²SCAN": 4.682, "HSE06": 6.015, "dielectric-dependent hybrid": 6.638, "that hybrid with spin–orbit coupling": 6.438}, "structure_before_relaxing_A": {"symbols": ["O", "O", "O", "O", "O", "O", "O", "O", "O", "O", "O", "O", "Sc", "Lu", "Lu", "Lu", "Y", "Y", "Y", "Y"], "cell": [[5.683, 0.0, 0.0], [0.0, 5.683, 0.0], [0.0, 0.0, 8.096143]], "positions": [[1.278675, 1.562825, -0.202397], [4.120175, 1.278675, 0.202397], [1.562825, 4.404325, -0.202397], [4.404325, 4.120175, 0.202397], [0.284159, 0.0, 2.024036], [2.557341, 2.8415, 2.024036], [1.278675, 1.562825, 4.250469], [4.120175, 1.278675, 3.845674], [1.562825, 4.404325, 4.250469], [4.404325, 4.120175, 3.845674], [-0.284159, 0.0, 6.072107], [3.125659, 2.8415, 6.072107], [0.0, 0.0, 0.0], [2.8415, 2.8415, 0.0], [0.0, 0.0, 4.048072], [2.8415, 2.8415, 4.048072], [2.8415, 0.0, 2.024036], [0.0, 2.8415, 2.024036], [2.8415, 0.0, 6.072107], [0.0, 2.8415, 6.072107]]}, "structure_after_relaxing_A": {"symbols": ["O", "O", "O", "O", "O", "O", "O", "O", "O", "O", "O", "O", "Sc", "Lu", "Lu", "Lu", "Y", "Y", "Y", "Y"], "cell": [[5.683, 0.0, 0.0], [0.0, 5.683, 0.0], [0.043285, -0.065593, 8.177837]], "positions": [[1.087828, 1.666721, 7.628872], [3.983083, 1.06387, 0.573313], [1.743202, 4.553537, 7.604523], [4.638457, 3.950685, 0.548964], [0.818254, 0.376449, 2.000336], [2.042793, 3.229708, 2.042275], [1.113428, 1.717254, 4.773666], [3.94583, 1.051868, 3.419156], [1.780456, 4.565538, 4.75868], [4.612858, 3.900152, 3.404171], [4.908031, -0.442042, 6.177501], [3.683492, 2.387699, 6.135561], [0.0, 0.0, -0.0], [2.8415, 2.8415, -0.0], [0.021643, -0.032797, 4.088918], [2.863143, 2.808703, 4.088918], [2.967052, -0.312973, 2.000283], [-0.085632, 2.514275, 1.973918], [2.759233, 0.24738, 6.177554], [0.128918, 3.103131, 6.203919]]}}, {"material": "CaSn₀.₇₅Ti₀.₂₅O₃", "is_an_ordered_model_of_an_alloy": true, "strains_along_the_cell_vectors_in_the_plane_percent": [2.49, 2.49], "principal_strains_in_the_plane_percent": [2.49, 2.49], "strain_along_the_growth_percent": -1.58, "mean_bonds_A": {"Sn–O": 2.077, "Ti–O": 1.997}, "mean_B_O_B_angles_degrees": {"in the plane": 150.8, "across the plane": 146.0}, "electronic_permittivity_r2scan": 4.3, "share_of_exact_exchange": 0.233, "orbitals_of_the_edges_r2scan": {"valence": {"O 2p": 0.99}, "conduction": {"O 2s": 0.04, "O 2p": 0.116, "Sn 5s": 0.107, "Sn 5p": 0.014, "Ti 3d": 0.716, "Ca 4s": 0.005}}, "gap_eV": {"r²SCAN": 3.625, "HSE06": 4.615, "dielectric-dependent hybrid": 5.193, "that hybrid with spin–orbit coupling": 5.192}, "structure_before_relaxing_A": {"symbols": ["O", "O", "O", "O", "O", "O", "O", "O", "O", "O", "O", "O", "Sn", "Sn", "Sn", "Ti", "Ca", "Ca", "Ca", "Ca"], "cell": [[5.683, 0.0, 0.0], [0.0, 5.683, 0.0], [0.0, 0.0, 7.726197]], "positions": [[1.278675, 1.562825, -0.193175], [4.120175, 1.278675, 0.193175], [1.562825, 4.404325, -0.193175], [4.404325, 4.120175, 0.193175], [0.28412, 0.0, 1.931549], [2.55738, 2.8415, 1.931549], [1.278675, 1.562825, 4.056274], [4.120175, 1.278675, 3.669924], [1.562825, 4.404325, 4.056274], [4.404325, 4.120175, 3.669924], [-0.28412, 0.0, 5.794648], [3.12562, 2.8415, 5.794648], [0.0, 0.0, 0.0], [2.8415, 2.8415, 0.0], [0.0, 0.0, 3.863099], [2.8415, 2.8415, 3.863099], [2.8415, 0.0, 1.931549], [0.0, 2.8415, 1.931549], [2.8415, 0.0, 5.794648], [0.0, 2.8415, 5.794648]]}, "structure_after_relaxing_A": {"symbols": ["O", "O", "O", "O", "O", "O", "O", "O", "O", "O", "O", "O", "Sn", "Sn", "Sn", "Ti", "Ca", "Ca", "Ca", "Ca"], "cell": [[5.683, 0.0, 0.0], [0.0, 5.683, 0.0], [-0.004582, 0.029668, 7.717222]], "positions": [[1.136944, 1.720764, 7.298035], [3.982539, 1.147742, 0.39676], [1.69588, 4.564926, 7.320463], [4.541474, 3.991903, 0.419187], [0.587151, 0.220195, 1.935252], [2.313615, 3.021639, 1.983942], [1.231933, 1.687701, 4.22467], [4.001985, 1.249205, 3.49102], [1.676434, 4.463463, 4.226202], [4.446486, 4.024967, 3.492552], [5.091268, -0.190527, 5.78197], [3.364803, 2.691029, 5.73328], [-0.0, 0.0, 0.0], [2.8415, 2.8415, -0.0], [-0.002291, 0.014834, 3.858611], [2.839209, 2.856334, 3.858611], [2.903894, -0.267185, 1.971986], [-0.051631, 2.600501, 1.978538], [2.774524, 0.296853, 5.745237], [0.04705, 3.112167, 5.738684]]}}], "superlattice": {"thicknesses_A": {"CaSn₀.₇₅Ti₀.₂₅O₃": 21.2, "YSc₀.₂₅Lu₀.₇₅O₃": 26.6}, "atoms_held": [1, 3, 6, 8, 11, 14, 17, 20, 23, 26, 29, 31, 34, 36, 39, 42, 45, 48, 51, 53, 56, 59, 63, 66, 70, 73, 76, 79, 82, 85, 89, 92, 95, 98, 102, 105, 108, 111, 115, 118], "structure_before_relaxing_A": {"symbols": ["O", "O", "O", "O", "O", "O", "O", "O", "O", "O", "O", "O", "O", "O", "O", "O", "O", "O", "O", "O", "O", "O", "O", "O", "O", "O", "O", "O", "O", "O", "O", "O", "O", "Sn", "Sn", "Sn", "Sn", "Sn", "Sn", "Sn", "Sn", "Ti", "Ti", "Ti", "Ca", "Ca", "Ca", "Ca", "Ca", "Ca", "Ca", "Ca", "Ca", "Ca", "Ca", "O", "O", "O", "O", "O", "O", "O", "O", "O", "O", "O", "O", "O", "O", "O", "O", "O", "O", "O", "O", "O", "O", "O", "O", "O", "O", "O", "O", "O", "O", "O", "O", "O", "O", "O", "O", "O", "O", "O", "Sc", "Sc", "Sc", "Lu", "Lu", "Lu", "Lu", "Lu", "Lu", "Lu", "Lu", "Lu", "Lu", "Y", "Y", "Y", "Y", "Y", "Y", "Y", "Y", "Y", "Y", "Y", "Y", "Y"], "cell": [[5.683, 0.0, 0.0], [0.0, 5.683, 0.0], [0.128076, -0.13159, 47.800331]], "positions": [[1.269602, 1.559506, 47.381144], [1.136944, 1.720764, 7.298035], [1.132362, 1.750432, 15.015257], [3.977957, 1.17741, 8.113982], [3.973375, 1.207078, 15.831204], [1.828537, 4.403668, 47.403572], [1.69588, 4.564926, 7.320463], [1.691298, 4.594594, 15.037685], [4.536892, 4.021571, 8.136409], [4.53231, 4.051239, 15.853631], [0.587151, 0.220195, 1.935252], [0.582569, 0.249863, 9.652474], [0.577987, 0.279531, 17.369696], [2.313615, 3.021639, 1.983942], [2.309033, 3.051307, 9.701164], [2.304451, 3.080975, 17.418386], [1.231933, 1.687701, 4.22467], [1.227351, 1.717369, 11.941892], [1.222769, 1.747037, 19.659114], [4.001985, 1.249205, 3.49102], [3.997403, 1.278873, 11.208242], [3.992821, 1.308541, 18.925464], [1.676434, 4.463463, 4.226202], [1.671852, 4.493131, 11.943424], [1.66727, 4.522799, 19.660646], [4.446486, 4.024967, 3.492552], [4.441904, 4.054635, 11.209774], [4.437322, 4.084303, 18.926996], [5.091268, 5.492473, 5.78197], [5.086686, 5.522141, 13.499192], [3.364803, 2.691029, 5.73328], [3.360221, 2.720697, 13.450502], [3.355639, 2.750365, 21.167724], [-0.0, 0.0, -0.0], [5.678418, 0.029668, 7.717222], [5.673836, 0.059336, 15.434444], [2.836918, 2.871168, 7.717222], [2.832336, 2.900836, 15.434444], [5.680709, 0.014834, 3.858611], [5.676127, 0.044502, 11.575833], [5.671545, 0.07417, 19.293055], [2.839209, 2.856334, 3.858611], [2.834627, 2.886002, 11.575833], [2.830045, 2.91567, 19.293055], [2.903894, 5.415815, 1.971986], [2.899312, 5.445483, 9.689208], [2.89473, 5.475151, 17.40643], [5.631369, 2.600501, 1.978538], [5.626787, 2.630169, 9.69576], [5.622205, 2.659837, 17.412982], [2.774524, 0.296853, 5.745237], [2.769942, 0.326521, 13.462459], [0.04705, 3.112167, 5.738684], [0.042468, 3.141835, 13.455906], [5.720886, 3.171503, 21.173128], [1.042764, 1.797503, 22.717855], [1.086049, 1.73191, 30.895692], [1.129334, 1.666317, 39.073529], [3.981304, 1.129059, 23.840133], [4.024589, 1.063466, 32.01797], [4.067874, 0.997873, 40.195807], [3.983083, 1.06387, 0.573313], [1.698138, 4.684319, 22.693506], [1.741423, 4.618726, 30.871343], [1.784708, 4.553133, 39.04918], [4.636678, 4.015874, 23.815784], [4.679963, 3.950281, 31.993621], [4.723248, 3.884688, 40.171458], [4.638457, 3.950685, 0.548964], [0.816475, 0.441638, 25.267156], [0.85976, 0.376045, 33.444993], [0.903045, 0.310452, 41.62283], [2.041014, 3.294897, 25.309095], [2.084299, 3.229304, 33.486932], [2.127584, 3.163711, 41.664769], [1.111649, 1.782443, 28.040486], [1.154934, 1.71685, 36.218323], [1.198219, 1.651257, 44.39616], [3.944051, 1.117057, 26.685976], [3.987336, 1.051464, 34.863813], [4.030621, 0.985871, 43.04165], [1.778677, 4.630727, 28.0255], [1.821962, 4.565134, 36.203337], [1.865247, 4.499541, 44.381174], [4.611079, 3.965341, 26.670991], [4.654364, 3.899748, 34.848828], [4.697649, 3.834155, 43.026665], [4.862967, 5.37174, 21.266484], [4.906252, 5.306147, 29.444321], [4.949537, 5.240554, 37.622158], [4.992822, 5.174961, 45.799995], [3.681713, 2.452888, 29.402381], [3.724998, 2.387295, 37.580218], [3.768283, 2.321702, 45.758055], [5.681221, 0.065189, 23.26682], [5.724506, -0.000404, 31.444657], [5.767791, -0.065997, 39.622494], [2.839721, 2.906689, 23.26682], [2.883006, 2.841096, 31.444657], [2.926291, 2.775503, 39.622494], [2.8415, 2.8415, 0.0], [5.702864, 0.032392, 27.355738], [5.746149, -0.033201, 35.533575], [5.789434, -0.098794, 43.711412], [2.861364, 2.873892, 27.355738], [2.904649, 2.808299, 35.533575], [2.947934, 2.742706, 43.711412], [2.965273, 5.435216, 25.267103], [3.008558, 5.369623, 33.44494], [3.051843, 5.30403, 41.622777], [5.595589, 2.579464, 25.240738], [5.638874, 2.513871, 33.418575], [5.682159, 2.448278, 41.596412], [2.714169, 0.378162, 21.266537], [2.757454, 0.312569, 29.444374], [2.800739, 0.246976, 37.622211], [2.844024, 0.181383, 45.800048], [0.127139, 3.16832, 29.470739], [0.170424, 3.102727, 37.648576], [0.213709, 3.037134, 45.826413]]}, "structure_after_relaxing_A": {"symbols": ["O", "O", "O", "O", "O", "O", "O", "O", "O", "O", "O", "O", "O", "O", "O", "O", "O", "O", "O", "O", "O", "O", "O", "O", "O", "O", "O", "O", "O", "O", "O", "O", "O", "Sn", "Sn", "Sn", "Sn", "Sn", "Sn", "Sn", "Sn", "Ti", "Ti", "Ti", "Ca", "Ca", "Ca", "Ca", "Ca", "Ca", "Ca", "Ca", "Ca", "Ca", "Ca", "O", "O", "O", "O", "O", "O", "O", "O", "O", "O", "O", "O", "O", "O", "O", "O", "O", "O", "O", "O", "O", "O", "O", "O", "O", "O", "O", "O", "O", "O", "O", "O", "O", "O", "O", "O", "O", "O", "O", "Sc", "Sc", "Sc", "Lu", "Lu", "Lu", "Lu", "Lu", "Lu", "Lu", "Lu", "Lu", "Lu", "Y", "Y", "Y", "Y", "Y", "Y", "Y", "Y", "Y", "Y", "Y", "Y", "Y"], "cell": [[5.683, 0.0, 0.0], [0.0, 5.683, 0.0], [0.128076, -0.13159, 47.800331]], "positions": [[1.201885, 1.437208, 47.222966], [1.136944, 1.720764, 7.298035], [1.121493, 1.749355, 15.039656], [3.977957, 1.17741, 8.113982], [3.967781, 1.191613, 15.826112], [1.73636, 4.361396, 47.197583], [1.69588, 4.564926, 7.320463], [1.696731, 4.596085, 15.045843], [4.536892, 4.021571, 8.136409], [4.54198, 4.031134, 15.845652], [0.554195, 0.233343, 1.895916], [0.582569, 0.249863, 9.652474], [0.560281, 0.250757, 17.395249], [2.325546, 3.062955, 2.053362], [2.309033, 3.051307, 9.701164], [2.301594, 3.080448, 17.422408], [1.229046, 1.699055, 4.215113], [1.227351, 1.717369, 11.941892], [1.248266, 1.702972, 19.708922], [4.011908, 1.268319, 3.497247], [3.997403, 1.278873, 11.208242], [3.966806, 1.249227, 18.904228], [1.679536, 4.503552, 4.244274], [1.671852, 4.493131, 11.943424], [1.726825, 4.569356, 19.734893], [4.457798, 4.04085, 3.498616], [4.441904, 4.054635, 11.209774], [4.466036, 4.031102, 18.902894], [5.089891, 5.504542, 5.782637], [5.086686, 5.522141, 13.499192], [3.367827, 2.699064, 5.748815], [3.360221, 2.720697, 13.450502], [3.426717, 2.655796, 21.107056], [-0.092208, -0.068898, -0.062007], [5.678418, 0.029668, 7.717222], [5.669966, 0.04501, 15.442086], [2.836918, 2.871168, 7.717222], [2.834554, 2.89306, 15.440292], [5.682626, 0.020649, 3.853998], [5.676127, 0.044502, 11.575833], [5.664188, 0.05663, 19.337334], [2.853986, 2.860696, 3.855008], [2.834627, 2.886002, 11.575833], [2.927289, 2.905425, 19.301859], [2.838091, 5.437508, 2.092658], [2.899312, 5.445483, 9.689208], [2.875769, 5.459088, 17.388573], [5.717258, 2.613173, 2.072016], [5.626787, 2.630169, 9.69576], [5.658399, 2.627947, 17.382644], [2.77447, 0.307638, 5.770642], [2.769942, 0.326521, 13.462459], [0.048315, 3.124789, 5.753419], [0.042468, 3.141835, 13.455906], [5.748251, 3.164511, 21.227671], [1.150429, 1.758377, 22.631836], [1.086049, 1.73191, 30.895692], [1.12302, 1.661431, 39.071862], [4.082171, 1.208916, 23.756551], [4.024589, 1.063466, 32.01797], [4.069404, 0.988389, 40.174579], [3.809823, 0.833379, 0.308272], [1.867424, 4.798939, 22.744081], [1.741423, 4.618726, 30.871343], [1.781621, 4.542758, 39.038881], [4.654313, 4.07444, 23.779505], [4.679963, 3.950281, 31.993621], [4.71391, 3.881794, 40.165895], [4.786409, 3.769941, 0.327042], [0.866997, 0.478452, 25.24926], [0.85976, 0.376045, 33.444993], [0.925589, 0.295508, 41.606656], [2.032316, 3.328279, 25.277731], [2.084299, 3.229304, 33.486932], [2.117554, 3.148916, 41.655576], [1.138418, 1.777657, 28.046495], [1.154934, 1.71685, 36.218323], [1.230942, 1.589643, 44.412483], [3.997288, 1.182502, 26.591515], [3.987336, 1.051464, 34.863813], [4.080629, 0.987038, 42.990329], [1.751107, 4.614812, 28.048722], [1.821962, 4.565134, 36.203337], [1.873849, 4.458131, 44.379103], [4.582961, 4.02257, 26.616968], [4.654364, 3.899748, 34.848828], [4.690598, 3.82187, 43.003617], [4.99163, 5.518401, 21.233329], [4.900923, 5.313535, 29.428453], [4.949537, 5.240554, 37.622158], [5.007008, 5.146129, 45.759882], [3.688035, 2.457037, 29.384934], [3.724998, 2.387295, 37.580218], [3.767463, 2.286773, 45.719263], [5.801742, 0.082389, 23.272285], [5.724506, -0.000404, 31.444657], [5.770907, -0.075795, 39.608778], [2.820616, 2.935449, 23.257434], [2.883006, 2.841096, 31.444657], [2.919769, 2.765897, 39.616682], [2.908693, 2.799008, -0.019286], [5.718694, 0.053488, 27.328579], [5.746149, -0.033201, 35.533575], [5.820129, -0.136021, 43.666641], [2.85982, 2.895462, 27.325853], [2.904649, 2.808299, 35.533575], [2.94925, 2.709756, 43.690378], [3.034229, 5.464041, 25.161703], [3.008558, 5.369623, 33.44494], [3.076399, 5.282031, 41.607446], [5.565304, 2.605414, 25.206964], [5.638874, 2.513871, 33.418575], [5.670277, 2.424397, 41.574545], [2.744206, 0.414798, 21.218472], [2.747937, 0.318603, 29.442019], [2.800739, 0.246976, 37.622211], [2.814337, 0.160112, 45.827093], [0.139397, 3.178867, 29.462308], [0.170424, 3.102727, 37.648576], [0.21923, 2.972524, 45.834965]]}}, "run_times": ["r²SCAN relaxation of a strained layer in the DFT code, 4 runs (20 atoms): 40 to 103 s each on 16 vCPUs (AMD EPYC, Intel Xeon).", "r²SCAN bands and permittivity of a strained layer in the DFT code, 2 runs (20 atoms): 153 to 254 s each on 16 vCPUs (AMD EPYC, Intel Xeon).", "r²SCAN, HSE06, dielectric-dependent hybrid and spin–orbit levels of a strained layer in the DFT code, 2 runs (20 atoms): 141 to 217 s each on 16 vCPUs (AMD EPYC).", "r²SCAN relaxation of the superlattice (120 atoms): 312 s on 16 vCPUs (Intel Xeon)."]}